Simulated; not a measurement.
{"formula": "ZrSiO4", "space_group": "I4_1/amd", "property": "a dopant's or impurity's charge states, levels and formation energy", "of": {"defect": "Pb on Si's site"}, "series": ["Guests on Si's site in ZrSiO4 (I4_1/amd)", "Pb on Si's site in different crystals"], "results": {"r²SCAN": {"method": {"name": "r²SCAN supercell at one k-point, searched from several starting structures in PBEsol, corrected for its size, and set against HSE06's band edges, with the energies of the states that are stable or nearly so from a larger supercell of 252 atoms", "program": "VASP 6.6.1 for the supercells and the alignment of the band edges, and our DFT code for the host's permittivities, gap in HSE06 and competing phases, with our own scripts for the search, the relaxations and the size correction", "known_error": "As it's run here, against 16 measured levels of s and p elements on a site (12 in Si or Ge), this method was 0.09 eV off on average, or 7% of the gap (34% at worst), where guessing mid-gap is 31% off. That passed our mark. It gave no value for 2 more. The tests of the method as it's run here weren't blind: the calculation, and our rules for which values count, were refined after results on those cases had been seen, though nothing was fitted to them. Formation energies were checked only for 8 interstitial 3d metals in Si, and were 0.43 eV (16%) from measured ones on average, and mostly too low.", "formation_energies": "They are VASP's, all lowered by 0.10 eV, which is our DFT code's difference from it on single points at a charge of 0, each with its own elements. That is because VASP's PAW files here are lighter. At a charge of +4 the shifted energy still lies about 0.18 eV above our DFT code's."}, "values": {"host_band_gap_in_HSE06_eV": 6.45, "stable_charges": null, "transition_levels": [{"charges": "+3/+2", "above_valence_band_eV": null, "below_conduction_band_eV": null}, {"charges": "+2/0", "above_valence_band_eV": null, "below_conduction_band_eV": null}, {"charges": "0/-1", "above_valence_band_eV": 3.97, "below_conduction_band_eV": 2.48}, {"charges": "-1/-2", "above_valence_band_eV": 3.99, "below_conduction_band_eV": 2.46}], "formation_energy_with_fermi_level_at_valence_band_top_eV": {"+3": 1.3, "+2": null, "0": 3.8, "-1": 7.77, "-2": 11.77}, "formation_energy_with_fermi_level_in_mid_gap_eV": 3.8, "growth_for_these_energies": {"favours_the_defect": "most", "chemical_potentials_from_elements_at_0_K_eV": {"Pb": -1.45, "Si": -7.11}, "in_equilibrium_with": ["O₂ gas at 1000 K and 1 bar", "solid PbSiO₃ from the Materials Project", "solid ZrO₂ from the Materials Project"]}, "unpaired_electrons": {"+3": 1, "+2": 0, "0": 0, "-1": 1, "-2": 0}, "capture_of_a_carrier": {"charge_before": -1, "captures": "hole", "zero_phonon_line_eV": 3.97, "relaxation_energy_eV": 1.23, "mean_phonon_energy_meV": 63, "huang_rhys_factor": 19.6, "classical_barrier_to_nonradiative_capture_eV": 1.53, "emission_peak_if_radiative_eV": 2.74, "emission_width_at_300_K_eV": 0.71}}, "bader_charges": {"method": "Bader's partition of r²SCAN's density in our DFT code, on VASP's structures and spins, in units of e. They are usually much smaller than formal charges.", "by_the_cell's_charge": {"+4": {"guest": 2.06, "atom_that_it_replaces": 3.32, "nearest_neighbours": [{"element": "O", "count": 4, "mean_charge": -1.26, "in_the_perfect_crystal": -1.52}]}, "+3": {"guest": 2.11, "atom_that_it_replaces": 3.32, "nearest_neighbours": [{"element": "O", "count": 4, "mean_charge": -1.28, "in_the_perfect_crystal": -1.52}]}, "0": {"guest": 2.13, "atom_that_it_replaces": 3.32, "nearest_neighbours": [{"element": "O", "count": 4, "mean_charge": -1.19, "in_the_perfect_crystal": -1.52}]}, "−1": {"guest": 1.66, "atom_that_it_replaces": 3.32, "nearest_neighbours": [{"element": "O", "count": 4, "mean_charge": -1.21, "in_the_perfect_crystal": -1.52}]}, "−2": {"guest": 1.32, "atom_that_it_replaces": 3.32, "nearest_neighbours": [{"element": "O", "count": 4, "mean_charge": -1.25, "in_the_perfect_crystal": -1.52}]}}}, "second_code": {"method": "Our DFT code repeated the stable states in r²SCAN as single points on VASP's structures and spins, with its own PAW files and its own energies of the elements. It then searched each for a lower electronic state, with the spin free and the atoms held. The structures, the band edges, any change in a larger supercell and any hydrogen-like estimate are taken from the first calculation, so those aren't checked.", "levels_above_valence_band": {"(0/−1)": {"VASP_eV": 3.97, "dft_eV": 4.0, "difference_as_percent_of_the_gap": 0.5}, "(−1/−2)": {"VASP_eV": 3.99, "dft_eV": 4.0, "difference_as_percent_of_the_gap": 0.1}}, "formation_energy_from_the_elements_in_mid_gap": {"VASP_eV": 9.56, "dft_eV": 9.46, "difference_as_percent": -1.1}, "search_by_charge": {"+4": "It found no state more than 0.05 eV lower.", "+3": "It found no state more than 0.05 eV lower.", "0": "It found no state more than 0.05 eV lower.", "−1": "It found no state more than 0.05 eV lower.", "−2": "It found no state more than 0.05 eV lower."}}, "g0w0": {"method": "Our DFT code ran G₀W₀ from r²SCAN, without spin–orbit coupling, on the host's own cell, with a k-mesh of 3×3×3, and on the defect's closed shells, with the supercell's 96 sites and one k-point. A closed shell's quasiparticle gives the level with the atoms held, and our own code corrects that for the cell's size, taking its charge as a point. VASP's energy of the relaxation that follows is added where an electron leaves, and subtracted where one arrives. A level that takes several electrons at once is the mean of its steps. These levels weren't converged in the cell's size or checked against measurements, and a d or f level can depend strongly on the functional from which G₀W₀ starts.", "host's_gap_eV": 7.19, "levels": {"(0/−1)": {"r²SCAN's_level_as_percent_of_HSE06's_gap": 62, "G₀W₀'s_level_above_its_valence_band_eV": 4.25, "as_percent_of_its_gap": 59, "steps": [{"from_charge": 0, "to_charge": -1, "G₀W₀'s_level_with_the_atoms_held_eV": 5.55, "r²SCAN's_relaxation_energy_eV": 1.33, "change_in_a_larger_supercell_eV": 0.03}]}, "(−1/−2)": {"r²SCAN's_level_as_percent_of_HSE06's_gap": 62, "G₀W₀'s_level_above_its_valence_band_eV": 4.21, "as_percent_of_its_gap": 59, "steps": [{"from_charge": -2, "to_charge": -1, "G₀W₀'s_level_with_the_atoms_held_eV": 3.07, "r²SCAN's_relaxation_energy_eV": 1.14}]}}}}, "HSE06": {"method": {"name": "HSE06 supercell at one k-point, with the atoms relaxed from where r²SCAN left them after a search in PBEsol, and corrected for its size, with r²SCAN's changes of energy in a larger supercell of 252 atoms", "program": "Our DFT code, after the semilocal runs in VASP 6.6.1, with our own scripts for the search, the relaxations and the size correction", "known_error": "As it's run here, against 18 measured levels of s and p elements on a site (13 in Si or Ge), this method was 0.08 eV off on average, or 9% of the gap (36% at worst), and mostly too high, where guessing mid-gap is 32% off. That passed our mark. The tests of the method as it's run here weren't blind: the calculation, and our rules for which values count, were refined after results on those cases had been seen, though nothing was fitted to them."}, "values": {"host_band_gap_eV": 6.46, "stable_charges": null, "transition_levels": [{"charges": "+3/0", "above_valence_band_eV": null, "below_conduction_band_eV": null}, {"charges": "0/-2", "above_valence_band_eV": 4.13, "below_conduction_band_eV": 2.33}]}}, "DD-RSH-CAM": {"method": {"name": "DD-RSH-CAM supercell at one k-point, with the atoms relaxed from where r²SCAN left them after a search in PBEsol, and corrected for its size, with r²SCAN's changes of energy in a larger supercell of 252 atoms", "program": "Our DFT code, after the semilocal runs in VASP 6.6.1, with our own scripts for the search, the relaxations and the size correction", "known_error": "As it's run here, against 16 measured levels of s and p elements on a site (13 in Si or Ge), this method was 0.10 eV off on average, or 10% of the gap (42% at worst), and mostly too high, where guessing mid-gap is 31% off. That passed our mark. It gave no value for 2 more. The tests of the method as it's run here weren't blind: the calculation, and our rules for which values count, were refined after results on those cases had been seen, though nothing was fitted to them."}, "values": {"host_band_gap_eV": 8.0, "stable_charges": null, "transition_levels": [{"charges": "+3/0", "above_valence_band_eV": null, "below_conduction_band_eV": null}, {"charges": "0/-2", "above_valence_band_eV": 5.29, "below_conduction_band_eV": 2.71}]}}}, "agreement": "This defect has no settled list of stable charges in r²SCAN, HSE06 or DD-RSH-CAM, so the functionals aren't compared on those, or on whether it has donor or acceptor levels. The one level that can be compared is (0/−2): HSE06 and DD-RSH-CAM put it 64% and 66% of the way up their gaps, and differ by 2% of the gap. Levels that aren't settled in r²SCAN, HSE06 and DD-RSH-CAM are left out of this comparison, and may differ more. These results aren't independent: the hybrids start from r²SCAN's structures and spins, or from each other's, and try no other charge, and r²SCAN takes HSE06's band edges.", "formation_energy_from_the_elements_in_mid_gap": {"about": "The guest comes from its element at 0 K, and any atom that it replaces returns to its own, so no compound limits their chemical potentials. The Fermi level is in the middle of HSE06's gap, and each method has its own lowest charge there. The elements have r²SCAN's structures and magnetic orders in each method, but for weak moments and moves worth under 0.05 eV, and any change that r²SCAN found in a larger supercell is added in each. Unless it's noted otherwise, the r²SCAN and rev-vdW-DF2 values are VASP's, shifted by our DFT code's difference from it on single points in r²SCAN. The HSE06 value comes from the same code and supercells as its levels, with no dispersion forces. The rev-vdW-DF2 value comes from single points in VASP on r²SCAN's structures and spins, at each charge within 0.5 eV of the lowest in r²SCAN. HSE06's and rev-vdW-DF2's formation energies haven't been checked against measurements.", "r²SCAN": {"program": "VASP, shifted towards our DFT code", "charge": 0, "energy_eV": 9.46}, "HSE06": {"no_value": "It isn't settled in this method."}, "rev-vdW-DF2": {"program": "VASP, shifted towards our DFT code", "charge": 0, "energy_eV": 9.29}, "agreement": {"on_the_sign": "they agree", "spread_eV": 0.17, "spread_as_percent_of_the_mean_size": 2}}, "explaining_quantities": {"about": "These are for the first supercell, and the charges that came out stable, except those whose energy is only an estimate. Each functional relaxes from the last one's structure, and stops once it's predicted to gain under 8 meV more (16 in r²SCAN, after its first step), so distances may be a few hundredths of an Å off its own minimum, or still the last one's. One k-point can split bonds that should be equal, by as much as 6% for a soft centre in a narrow gap, and so a splitting of that size doesn't show a real distortion. A guest's move off its site may be false too. Orbitals are Kohn–Sham ones at the supercell's one k-point, which misses the band edges, and count from that functional's own valence-band top with no correction for the cell's charge, so they aren't transition levels. The nearest atoms needn't all be bonded.", "host_band_edges_on_r²SCAN's_structure_with_the_mean_potentials_aligned": {"r²SCAN": {"valence_band_top_eV": 0.0, "conduction_band_bottom_eV": 5.23}, "HSE06": {"valence_band_top_eV": -0.82, "conduction_band_bottom_eV": 5.63}}, "host_static_permittivity_in_r²SCAN_principal_values": [11.9, 12.6, 12.6], "r²SCAN": {"moments_and_shares": "within VASP's atomic spheres", "nearest_atoms_of_the_replaced_atom_Å": {"O": [1.62, 1.62, 1.62, 1.62]}, "by_charge": {"+4": {"is_settled": false, "nearest_atoms_Å": {"O": [1.98, 1.98, 2.19, 2.2]}, "guest_off_its_site_Å": 1.55, "largest_move_of_a_host_atom_Å": 1.33, "the_cell's_moment_μB": 2, "moment_on_the_guest_μB": 0.0, "highest_filled_orbital": {"eV": -0.08, "percent_on_the_guest": 0}, "lowest_empty_orbital": {"eV": 0.58, "percent_on_the_guest": 0}}, "+3": {"is_settled": false, "nearest_atoms_Å": {"O": [1.94, 1.95, 2.27, 2.29, 2.4]}, "guest_off_its_site_Å": 1.34, "largest_move_of_a_host_atom_Å": 1.24, "the_cell's_moment_μB": 1, "moment_on_the_guest_μB": 0.0, "highest_filled_orbital": {"eV": 0.3, "percent_on_the_guest": 1}, "lowest_empty_orbital": {"eV": 1.72, "percent_on_the_guest": 0}}, "0": {"is_settled": false, "nearest_atoms_Å": {"O": [1.91, 1.93, 2.04, 2.05]}, "guest_off_its_site_Å": 0.43, "largest_move_of_a_host_atom_Å": 0.52, "the_cell's_moment_μB": 0, "highest_filled_orbital": {"eV": -0.02, "percent_on_the_guest": 0}, "lowest_empty_orbital": {"eV": 3.65, "percent_on_the_guest": 35}}, "-1": {"is_settled": false, "nearest_atoms_Å": {"O": [2.05, 2.06, 2.14, 2.14]}, "guest_off_its_site_Å": 0.61, "largest_move_of_a_host_atom_Å": 0.73, "the_cell's_moment_μB": 1, "moment_on_the_guest_μB": 0.25, "highest_filled_orbital": {"eV": 2.43, "percent_on_the_guest": 35}, "lowest_empty_orbital": {"eV": 3.42, "percent_on_the_guest": 34}}, "-2": {"is_settled": false, "nearest_atoms_Å": {"O": [2.18, 2.21, 2.22, 2.23]}, "guest_off_its_site_Å": 0.76, "largest_move_of_a_host_atom_Å": 0.98, "the_cell's_moment_μB": 0, "highest_filled_orbital": {"eV": 2.26, "percent_on_the_guest": 30}, "lowest_empty_orbital": {"eV": 5.21, "percent_on_the_guest": 1}}}}, "HSE06": {"moments_and_shares": "Hirshfeld's and Voronoi's, in our DFT code", "nearest_atoms_of_the_replaced_atom_Å": {"O": [1.62, 1.62, 1.62, 1.62]}, "by_charge": {"+4": {"is_settled": false, "nearest_atoms_Å": {"O": [1.95, 1.95, 2.13, 2.16, 2.43]}, "guest_off_its_site_Å": 1.64, "largest_move_of_a_host_atom_Å": 1.24, "the_cell's_moment_μB": 2, "moment_on_the_guest_μB": 0.01, "highest_filled_orbital": {"eV": -0.06, "percent_on_the_guest": 0}, "lowest_empty_orbital": {"eV": 2.33, "percent_on_the_guest": 0}}, "+3": {"is_settled": false, "nearest_atoms_Å": {"O": [1.93, 1.94, 2.23, 2.25, 2.38]}, "guest_off_its_site_Å": 1.37, "largest_move_of_a_host_atom_Å": 1.31, "the_cell's_moment_μB": 1, "moment_on_the_guest_μB": 0.01, "highest_filled_orbital": {"eV": 0.44, "percent_on_the_guest": 1}, "lowest_empty_orbital": {"eV": 3.58, "percent_on_the_guest": 1}}, "0": {"is_settled": false, "nearest_atoms_Å": {"O": [1.95, 1.95, 1.97, 1.97]}, "guest_off_its_site_Å": 0.07, "largest_move_of_a_host_atom_Å": 0.4, "the_cell's_moment_μB": 0, "highest_filled_orbital": {"eV": -0.02, "percent_on_the_guest": 0}, "lowest_empty_orbital": {"eV": 5.12, "percent_on_the_guest": 32}}, "-2": {"is_settled": false, "nearest_atoms_Å": {"O": [2.17, 2.19, 2.21, 2.22]}, "guest_off_its_site_Å": 0.72, "largest_move_of_a_host_atom_Å": 0.94, "the_cell's_moment_μB": 0, "highest_filled_orbital": {"eV": 2.71, "percent_on_the_guest": 30}, "lowest_empty_orbital": {"eV": 6.44, "percent_on_the_guest": 1}}}}, "DD-RSH-CAM": {"moments_and_shares": "Hirshfeld's and Voronoi's, in our DFT code", "nearest_atoms_of_the_replaced_atom_Å": {"O": [1.62, 1.62, 1.62, 1.62]}, "by_charge": {"+4": {"is_settled": false, "nearest_atoms_Å": {"O": [1.95, 1.95, 2.11, 2.14, 2.39]}, "guest_off_its_site_Å": 1.66, "largest_move_of_a_host_atom_Å": 1.27, "the_cell's_moment_μB": 2, "moment_on_the_guest_μB": 0.01, "highest_filled_orbital": {"eV": -0.03, "percent_on_the_guest": 0}, "lowest_empty_orbital": {"eV": 4.44, "percent_on_the_guest": 1}}, "+3": {"is_settled": false, "nearest_atoms_Å": {"O": [1.92, 1.92, 2.21, 2.23, 2.37]}, "guest_off_its_site_Å": 1.38, "largest_move_of_a_host_atom_Å": 1.39, "the_cell's_moment_μB": 1, "moment_on_the_guest_μB": 0.0, "highest_filled_orbital": {"eV": 0.45, "percent_on_the_guest": 1}, "lowest_empty_orbital": {"eV": 5.72, "percent_on_the_guest": 4}}, "0": {"is_settled": false, "nearest_atoms_Å": {"O": [1.94, 1.94, 1.95, 1.96]}, "guest_off_its_site_Å": 0.04, "largest_move_of_a_host_atom_Å": 0.38, "the_cell's_moment_μB": 0, "highest_filled_orbital": {"eV": -0.03, "percent_on_the_guest": 0}, "lowest_empty_orbital": {"eV": 6.75, "percent_on_the_guest": 33}}, "-2": {"is_settled": false, "nearest_atoms_Å": {"O": [2.17, 2.18, 2.19, 2.2]}, "guest_off_its_site_Å": 0.67, "largest_move_of_a_host_atom_Å": 0.9, "the_cell's_moment_μB": 0, "highest_filled_orbital": {"eV": 3.26, "percent_on_the_guest": 33}, "lowest_empty_orbital": {"eV": 7.97, "percent_on_the_guest": 0}}}}}, "structure": {"host": {"relaxed_in": "r²SCAN", "relaxed_by": "our DFT code", "origin_choice": 2, "cell": {"a": 6.623, "c": 5.988}, "sites": [["Zr", "4a", 0, 0.75, 0.125], ["Si", "4b", 0, 0.25, 0.375], ["O", "16h", 0, 0.066, 0.1958]], "starting_structure": "a measured one from the Crystallography Open Database"}, "defect_in_r²SCAN": {"supercell_vectors_Å": [[6.623, -6.623, 5.988], [6.623, 6.623, 5.988], [-6.623, -6.623, 5.988]], "the_16_nearest_atoms_from_the_guest_by_charge_Å": {"+4, not settled": [["O", -1.51, 0.28, -1.24], ["O", 0.26, -1.39, 1.38], ["O", 2.16, 0.13, -0.33], ["O", 0.08, 2.14, 0.5], ["O", 0.73, -1.13, -2.08], ["O", -2.29, -1.34, 0.92], ["O", -1.17, 0.88, 2.43], ["Si", 2.23, -1.17, -1.4], ["O", -2.03, -2.06, -0.05], ["Si", -1.2, 2.26, 1.57], ["O", 0.94, 2.21, -1.81], ["O", 2.2, 1.0, 1.98], ["Zr", -1.24, 2.4, -1.57], ["Zr", 2.36, -1.17, 1.74], ["Zr", 2.31, 2.36, 0.09], ["O", 2.35, -2.32, -0.29]], "+3, not settled": [["O", 0.44, -1.17, 1.48], ["O", -1.4, 0.5, -1.26], ["O", 2.23, 0.29, -0.28], ["O", 0.19, 2.22, 0.51], ["O", 0.83, -0.97, -2.03], ["O", -1.73, -1.73, -0.04], ["O", -2.19, -1.22, 1.11], ["Si", 2.34, -0.99, -1.35], ["O", -1.05, 1.09, 2.54], ["Si", -1.06, 2.42, 1.6], ["O", 1.06, 2.39, -1.79], ["Zr", -1.09, 2.59, -1.53], ["Zr", 2.51, -0.97, 1.77], ["O", 2.46, -2.14, -0.25], ["Zr", -1.1, -0.76, -3.03], ["O", 2.36, 1.17, 2.03]], "0, not settled": [["O", -0.61, 1.1, -1.44], ["O", 1.09, -0.61, 1.46], ["O", -0.32, -1.54, -1.29], ["O", -1.54, -0.3, 1.31], ["O", 2.84, 0.88, -0.37], ["O", 0.87, 2.85, 0.39], ["O", 1.76, -0.27, -2.54], ["O", -0.28, 1.76, 2.56], ["Zr", -0.35, -0.31, -3.09], ["Zr", -0.32, -0.35, 3.12], ["Si", 2.98, -0.31, -1.48], ["Si", -0.32, 2.99, 1.5], ["O", 3.01, -1.53, -0.42], ["O", -1.54, 3.02, 0.44], ["Zr", -0.33, 3.14, -1.59], ["Zr", 3.13, -0.32, 1.61]], "-1, not settled": [["O", -0.98, 0.99, -1.51], ["O", 0.99, -0.98, 1.51], ["O", -0.44, -1.65, -1.28], ["O", -1.65, -0.44, 1.28], ["O", 2.83, 0.76, -0.37], ["O", 0.75, 2.83, 0.38], ["O", 1.64, -0.37, -2.54], ["O", -0.37, 1.64, 2.54], ["Zr", -0.51, -0.43, -3.06], ["Zr", -0.43, -0.51, 3.07], ["Si", 2.87, -0.44, -1.48], ["Si", -0.44, 2.88, 1.49], ["O", 2.89, -1.67, -0.44], ["O", -1.67, 2.89, 0.44], ["Zr", -0.47, 2.96, -1.62], ["Zr", 2.96, -0.47, 1.62]], "-2, not settled": [["O", -1.21, 0.95, -1.55], ["O", -0.6, -1.7, -1.28], ["O", 0.83, -1.21, 1.67], ["O", -1.79, -0.45, 1.26], ["O", 0.58, 2.84, 0.36], ["O", 2.8, 0.73, -0.4], ["O", 1.49, -0.38, -2.54], ["O", -0.52, 1.61, 2.54], ["Zr", -0.69, -0.44, -3.03], ["Zr", -0.57, -0.57, 3.04], ["Si", 2.73, -0.47, -1.49], ["O", 2.69, -1.7, -0.44], ["Zr", 2.73, -0.52, 1.64], ["Si", -0.61, 2.84, 1.47], ["Zr", -0.66, 2.86, -1.64], ["O", -1.85, 2.85, 0.44]]}}}, "notes": {"on all the methods": ["Charges from +4 to −2 were calculated, in a supercell of 96 atoms whose images lie 11.1 Å apart. There, at one mean-value k-point, away from Γ, VASP relaxed 92 defect structures with PBEsol, and then, with r²SCAN, the best at each charge that the defect held. A relaxation stops, often at its first step in the second functional, once it is predicted to gain under 4 meV more in the first or 8 meV in the second (16 after its first step), and that gain is counted. One that runs out of steps may have up to 50 meV left. The size correction (after Kumagai and Oba) uses a static permittivity of 11.9 to 12.6 by axis. Of the structures in PBEsol, 44 began from random distortions, at charges of +4, +3, 0, −1 and −2, and 22 of these came to no usable end. Where PBEsol left other forms near the best there, the lowest few were relaxed in r²SCAN too. Last, 13 in PBEsol began from the best structure of a nearby charge. That stage found no clearly lower state that is counted. Since the first supercell's size can decide between close structures, one more of them, at a charge of −1, was relaxed in r²SCAN in a larger one too. No clearly lower state came of that.", "Spin–orbit coupling is left out, and could move a level in the 6p shell of Pb by half an eV or more, though hardly one in its 6s shell.", "An electron that might trap itself beside it wasn't sought.", "Only the nearest neighbours are listed, so longer bonds may be left out.", "Every value leaves out spin–orbit coupling, which in r²SCAN hardly changes the host's gap.", "The host was relaxed with its symmetry kept. On a coarser k-mesh that both codes took, VASP's gap with the supercell's PAW files differs from our DFT code's in HSE06 by +0.007 eV (+0.1%), and in DD-RSH-CAM by +0.024 eV (+0.3%).", "DD-RSH-CAM's share of exact exchange comes from the electronic permittivity in r²SCAN, and wasn't made self-consistent. Fitted to the screening in the random-phase approximation on r²SCAN's bands, its inverse range is 1.47 Å⁻¹.", "The search can still miss a lower structure. In 91 settled defects of a random sample, twelve further random starting structures at each charge that they held lowered the least energy at some Fermi level by over 0.1 eV in 11, in r²SCAN's first supercell. The median of those falls was 0.4 eV (17% of the gap), and the largest 1.9 eV. Counting unstable charges too, 27 of 424 states fell by over 0.1 eV. This record's values include no such further random structures.", "To scale any error here, 0.1 eV is 1.6% of this crystal's gap in HSE06. The tests and other runs of ours that the methods' notes cite mostly used earlier builds of the programs."], "on r²SCAN": ["Aligned by the mean electrostatic potential, HSE06's valence-band top lies 0.82 eV below r²SCAN's, and its conduction-band bottom 0.40 eV above r²SCAN's, whose gap is 5.23 eV with the supercell's settings. Unless it is said below, a deep level stays put while those edges move, so its depth changes by that edge's shift.", "With r²SCAN, VASP also relaxed the states that are stable or nearly so in a larger supercell, of 252 atoms whose images lie 14.5 Å apart, and corrected them likewise. That changed their energies by −0.02 eV at +4, −0.06 eV at +3, 0.00 eV at +2, −0.01 eV at +1, −0.05 eV at +1 with the hole trapped, −0.07 eV at 0, −0.04 eV at −1 and −0.04 eV at −2. The results include those changes, while the structures and the relaxation that follows a capture are the first cell's. Any other charge takes the change of the nearest one that was repeated without a trapped carrier. Counting from the valence-band top, the first cell alone gave (+4/+3) at 0.39 eV; (+3/+1) at 0.83 eV; (+1/0) at 0.84 eV; (0/−1) at 3.94 eV; (−1/−2) at 3.99 eV. Not all of that is settled.", "At a charge of 0, it has 4 O at 1.91 to 2.05 Å, where Si had 4 O at 1.62 Å, and lies 0.4 Å off the site. At a charge of −1, with one unpaired electron and 82% of the atoms' spin on one Pb and two O, it has 4 O at 2.05 to 2.14 Å, where Si had 4 O at 1.62 Å, and lies 0.6 Å off the site, and 2 O atoms have moved 0.7 Å away from the defect's site. At a charge of −2, it has 4 O at 2.18 to 2.23 Å, where Si had 4 O at 1.62 Å, and lies 0.8 Å off the site, and 2 O atoms have moved 0.8 to 1.0 Å away from the defect's site. At a charge of +3, with one unpaired electron and 88% of the atoms' spin on two O, it has 4 O at 1.94 to 2.29 Å, where Si had 4 O at 1.62 Å (of which 2 O are now 2.44 to 2.74 Å away), and lies 1.3 Å off the site, and one O atom has moved 1.2 Å off its site, and two O have formed a bond of 1.34 Å. At a charge of +4, with two unpaired electrons and 83% of the atoms' spin on two O, it has 4 O at 1.98 to 2.20 Å, where Si had 4 O at 1.62 Å (of which 2 O are now 2.81 to 2.89 Å away), and lies 1.5 Å off the site, and one O atom has moved 1.3 Å off its site, and two O have formed a bond of 1.24 Å.", "At a charge of +2 it or the atoms near it can rearrange, but the best such structure that was found misses being stable by 0.58 eV where it comes nearest: it has 3 O at 1.92 to 2.28 Å, where Si had 4 O at 1.62 Å (of which 1 O is now 2.35 Å away), and lies 1.1 Å off the site, and 3 O atoms have moved 0.6 to 0.7 Å off their sites, and two O have formed a bond of 1.53 Å.", "At a charge of −1 the defect can capture a hole from the valence-band top, which frees 3.97 eV. The atoms then move, by 3.4 amu^½ Å in mass-weighted distance, and give 1.23 eV to phonons, so the emission peaks at 2.74 eV. Of that relaxation, 0.32 eV is the correction for the cell's size, mostly for the ions' polarisation beyond it. The motion and its forces are only those within the cell. By the forces that set off that motion, the phonons' mean energy is 63 meV, and so the Huang–Rhys factor is 20. That makes the band 0.65 eV wide at half its height in the cold, and 0.71 eV at 300 K. The two states' parabolas cross 1.5 eV up, which is the classical barrier to capture without light. Any error in HSE06's gap passes into these energies. Stiff modes rule the phonons' mean energy, so the Huang–Rhys factor is a lower bound. The hole is taken from its band's edge, though by this method it first traps itself in this crystal, by 0.32 eV, which would lower the zero-phonon line by as much. In our tests of an earlier version of this method in GaN, emission peaks were 0.15 to 0.9 eV too low, or 4 to 26% of its gap.", "At a charge of +4 the last hole lies on the host, is repelled by the defect, and is bound by less than the valence-band top moves from r²SCAN to HSE06, so that charge isn't counted. The closed shell at a charge of +2 came out unstable beside a stable open one, from whose structure it may not have been started. So a lower form or spin of it may have been missed, and its energy and levels aren't settled. Whether a charge more positive than +3 is stable isn't known, since that turns on an energy that this method can't give.", "These numbers aren't settled, and are only for information. The charges that came out stable are +4, +3, 0, −1 and −2. With the Fermi level at the valence-band top, the formation energy came out at 0.96 eV at a charge of +4 and 2.72 eV at +2. Counted from the valence-band top, the runs put the level (+4/+3) at 0.34 eV and the level (+3/0) at 0.83 eV.", "With the Fermi level at the valence-band top, the formation energy is 2.98 eV at a charge of +1. By these runs that charge is never stable.", "O₂ is taken as no richer than at 1000 K and 1 bar, and all else is at 0 K. With the Fermi level less than 0.56 eV below the conduction-band bottom its energy is below zero, so it would form until it had pushed the Fermi level back.", "The supercell's shape and volume were held, and the strain around this Pb reaches its images, so the formation energies may be too high or too low.", "The size correction reaches 1.5 eV in the first supercell, so the energy at a charge of +3 is less sure. The charge −1 is stable by only 0.01 eV, which is within this method's error, so it may not be stable at all. HSE06 often makes so wide a gap too narrow, by a few tenths of an eV or, in the widest, by over 2 eV, so levels may lie further from one edge or both than is given, and one just inside the true gap may be missed. The edges' error also passes into the formation energies of charged states, and of those with a shallow or localised carrier.", "At a charge of +3, some of the holes are in a bond between the host's own O atoms. In r²SCAN the lowest such bond that we found in the perfect crystal, calculated likewise, has its own level (+2/0) 0.14 eV below the valence-band top.", "The chemical potentials rest on energies at 0 K in r²SCAN, by our DFT code, of the elements, the host and any competing phases, each relaxed within its symmetry and searched for lower magnetic states in small cells. Those phases were picked from lists of known and predicted crystals by earlier calculations and learned potentials' estimates, so one may have been missed. Unmeasured cells that seem to be only the host with a little of the guest weren't counted.", "Between the charges +4 and +3 this Pb's Bader charge changes by only 0.05 e, so the carriers that make that difference probably lie mostly on the host's atoms.", "Between the charges +3 and 0 this Pb's Bader charge changes by only 0.02 e, so the carriers that make that difference probably lie mostly on the host's atoms."], "on HSE06": ["Our DFT code then relaxed the perfect cell and eight of the defect's structures in HSE06, on the same lattice. The perfect cell's atoms moved by up to 0.01 Å, which gained 0.01 eV, and the defect's structures were given the same moves beforehand. The valence-band top and the gap of 6.46 eV are HSE06's by our DFT code for the crystal's own cell, whose atoms were relaxed likewise, but on a k-mesh and with its symmetry kept. That widened the gap by 0.01 eV.", "The study in r²SCAN has these doubts. At a charge of +4 the last hole lies on the host, is repelled by the defect, and is bound by less than the valence-band top moves from r²SCAN to HSE06, so that charge isn't counted. The closed shell at a charge of +2 came out unstable beside a stable open one, from whose structure it may not have been started. So a lower form or spin of it may have been missed, and its energy and levels aren't settled. Whether a charge more positive than +3 is stable isn't known, since that turns on an energy that this method can't give. The hybrid started only from its structures, so a level beside a charge of +2 isn't settled here either.", "A charge of +4 isn't counted, since in r²SCAN the last carrier at +4 lies on the host, and is repelled by the defect.", "At each structure's end our DFT code searched for a lower electronic state, with the net spin free. The atoms were held in that search, so it can miss a state that is lower only once they have moved. For the states that count it found none more than 0.03 eV lower.", "With r²SCAN, VASP also relaxed the states that are stable or nearly so in a larger supercell, of 252 atoms whose images lie 14.5 Å apart, and corrected them likewise. That changed their energies by −0.02 eV at +4, −0.06 eV at +3, 0.00 eV at +2, −0.05 eV at +1, −0.07 eV at 0, −0.04 eV at −1 and −0.04 eV at −2. HSE06 wasn't run in that cell, and its energies at those charges are given the same changes. Any other charge takes the change of the nearest one that was repeated without a trapped carrier. Where its own hole is spread and not trapped, that state takes the change of the one without it.", "As the Fermi level rises through the gap, the defect's charge seems to go from +4 to +3, then 0, then −2. (+4/+3) isn't settled, and came out 0.39 eV above the valence-band top and 6.07 eV below the conduction-band bottom. (+3/0) isn't settled, and came out 0.87 eV above the valence-band top and 5.59 eV below the conduction-band bottom. It takes more than one electron at once (negative U), and there the charge +2 lies 0.86 eV higher and +1 lies 0.45 eV higher. (0/−2) lies 4.13 eV above the valence-band top and 2.33 eV below the conduction-band bottom. It takes more than one electron at once, but there the charge −1 lies 0.08 eV higher, so near that a negative U isn't shown.", "Counting from the valence-band top, the study from r²SCAN's energies, in HSE06's gap of 6.45 eV on r²SCAN's structure, has (+4/+3) at 0.34 eV; (+3/0) at 0.83 eV; (0/−1) at 3.97 eV; (−1/−2) at 3.99 eV. Not all of that study's levels are settled.", "At a charge of 0, it has 4 O at 1.96 Å, where Si had 4 O at 1.62 Å. At a charge of −2, it has 4 O at 2.17 to 2.22 Å, where Si had 4 O at 1.62 Å, and lies 0.7 Å off the site, and 2 O atoms have moved 0.8 to 0.9 Å away from the defect's site. At a charge of +3, with one unpaired electron and 91% of the atoms' spin on two O, it has 4 O at 1.93 to 2.25 Å, where Si had 4 O at 1.62 Å (of which 2 O are now 2.43 to 2.75 Å away), and lies 1.4 Å off the site, and one O atom has moved 1.3 Å off its site, and two O have formed a bond of 1.30 Å. At a charge of +4, with two unpaired electrons and 90% of the atoms' spin on two O, it has 4 O at 1.95 to 2.16 Å, where Si had 4 O at 1.62 Å (of which 2 O are now 2.86 to 2.90 Å away), and lies 1.6 Å off the site, and one O atom has moved 1.2 Å off its site, and two O have formed a bond of 1.18 Å.", "The defect's own relaxation in HSE06 gained 0.21 eV at +4, 0.10 eV at +3, 0.05 eV at +2, 0.03 eV at +1, 0.11 eV at 0, 0.04 eV at −1 and 0.04 eV at −2.", "The following capture's numbers are only for information, and aren't settled, since one of its two states isn't counted as stable. At a charge of −2 the defect can capture a hole from the valence-band top, which frees 4.05 eV. The atoms then move, by 3.5 amu^½ Å in mass-weighted distance, and give 1.21 eV to phonons, so the emission peaks at 2.84 eV. Of that relaxation, 0.30 eV is the correction for the cell's size, mostly for the ions' polarisation beyond it. The motion and its forces are only those within the cell. By the forces that set off that motion, the phonons' mean energy is 62 meV, and so the Huang–Rhys factor is 19. That makes the band 0.64 eV wide at half its height in the cold, and 0.71 eV at 300 K. The two states' parabolas cross 1.7 eV up, which is the classical barrier to capture without light. Any error in HSE06's gap passes into these energies. This capture is at the level (−1/−2), 4.05 eV above the valence-band top and 2.41 eV below the conduction-band bottom. That isn't among the levels above, since the state at a charge of −1 misses being stable by 0.08 eV where it comes nearest. In that state, with one unpaired electron and 78% of the atoms' spin on one Pb and two O, it has 4 O at 2.04 to 2.11 Å, where Si had 4 O at 1.62 Å, and lies 0.5 Å off the site, and 2 O atoms have moved 0.7 Å away from the defect's site.", "HSE06 often makes so wide a gap too narrow, by a few tenths of an eV or, in the widest, by over 2 eV, so levels may lie further from one edge or both than is given, and one just inside the true gap may be missed.", "The search can miss holes that are trapped on separate anions, and the hybrid was given a further start for them only where its notes say so, on one choice of atoms. So a state with several holes may lie lower than any here, by some tenths of an eV or more, which would move or add levels on the valence band's side.", "At a charge of +3, some of the holes are in a bond between the host's own O atoms. In HSE06 the lowest such bond that we found in the perfect crystal, calculated likewise, has its own level (+2/0) 0.01 eV below the valence-band top."], "on DD-RSH-CAM": ["Our DFT code then relaxed the perfect cell and eight of the defect's structures in DD-RSH-CAM, on the same lattice. The perfect cell's atoms moved by up to 0.01 Å, which gained 0.12 eV, and the defect's structures were given the same moves beforehand. The valence-band top and the gap of 8.00 eV are DD-RSH-CAM's by our DFT code for the crystal's own cell, whose atoms were relaxed likewise, but on a k-mesh and with its symmetry kept. That narrowed the gap by 0.01 eV. DD-RSH-CAM's share of exact exchange falls from 100% at short range to 26% at long range, which is the inverse of the crystal's electronic permittivity, and is half way between at 0.3 Å. Where a band edge is made of d levels whose shell isn't full, DD-RSH-CAM's gap can be far too wide: by 1 to 3 eV in the monoxides from MnO to NiO (Liu et al., 2020, J. Phys.: Condens. Matter 32, 015502). In our tests it is 0.7 eV too wide in TiO₂, whose shell is empty, and in LiCoO₂, whose cobalt has no moment, it is 6.5 eV where HSE06 gives 4.2.", "The study in r²SCAN has these doubts. At a charge of +4 the last hole lies on the host, is repelled by the defect, and is bound by less than the valence-band top moves from r²SCAN to HSE06, so that charge isn't counted. The closed shell at a charge of +2 came out unstable beside a stable open one, from whose structure it may not have been started. So a lower form or spin of it may have been missed, and its energy and levels aren't settled. Whether a charge more positive than +3 is stable isn't known, since that turns on an energy that this method can't give. The hybrid started only from its structures, so a level beside a charge of +2 isn't settled here either.", "A charge of +4 isn't counted, since in r²SCAN the last carrier at +4 lies on the host, and is repelled by the defect.", "At each structure's end our DFT code searched for a lower electronic state, with the net spin free. The atoms were held in that search, so it can miss a state that is lower only once they have moved. For the states that count it found none more than 0.03 eV lower.", "With r²SCAN, VASP also relaxed the states that are stable or nearly so in a larger supercell, of 252 atoms whose images lie 14.5 Å apart, and corrected them likewise. That changed their energies by −0.02 eV at +4, −0.06 eV at +3, 0.00 eV at +2, −0.05 eV at +1, −0.07 eV at 0, −0.04 eV at −1 and −0.04 eV at −2. DD-RSH-CAM wasn't run in that cell, and its energies at those charges are given the same changes. Any other charge takes the change of the nearest one that was repeated without a trapped carrier. Where its own hole is spread and not trapped, that state takes the change of the one without it.", "As the Fermi level rises through the gap, the defect's charge seems to go from +4 to +3, then 0, then −2. (+4/+3) isn't settled, and came out 1.55 eV above the valence-band top and 6.45 eV below the conduction-band bottom. (+3/0) isn't settled, and came out 1.85 eV above the valence-band top and 6.15 eV below the conduction-band bottom. It takes more than one electron at once (negative U), and there the charge +2 lies 1.19 eV higher and +1 lies 0.33 eV higher. (0/−2) lies 5.29 eV above the valence-band top and 2.71 eV below the conduction-band bottom. It takes more than one electron at once, but there the charge −1 lies 0.07 eV higher, so near that a negative U isn't shown.", "Counting from the valence-band top, the study from r²SCAN's energies, in HSE06's gap of 6.4 eV, has (+4/+3) at 0.34 eV; (+3/0) at 0.83 eV; (0/−1) at 3.97 eV; (−1/−2) at 3.99 eV. That puts (+4/+3) 6.11 eV, (+3/0) 5.62 eV, (0/−1) 2.48 eV and (−1/−2) 2.45 eV below HSE06's conduction-band bottom. Not all of that study's levels are settled.", "At a charge of 0, it has 4 O at 1.95 Å, where Si had 4 O at 1.62 Å. At a charge of −2, it has 4 O at 2.17 to 2.20 Å, where Si had 4 O at 1.62 Å, and lies 0.7 Å off the site, and 2 O atoms have moved 0.8 to 0.9 Å away from the defect's site. At a charge of +3, with one unpaired electron and 93% of the atoms' spin on two O, it has 4 O at 1.92 to 2.23 Å, where Si had 4 O at 1.62 Å (of which 2 O are now 2.43 to 2.77 Å away), and lies 1.4 Å off the site, and one O atom has moved 1.4 Å off its site, and two O have formed a bond of 1.28 Å. At a charge of +4, with two unpaired electrons and 94% of the atoms' spin on two O, it has 4 O at 1.95 to 2.14 Å, where Si had 4 O at 1.62 Å (of which 2 O are now 2.87 to 2.90 Å away), and lies 1.7 Å off the site, and one O atom has moved 1.3 Å off its site, and two O have formed a bond of 1.17 Å.", "The defect's own relaxation in DD-RSH-CAM gained 0.46 eV at +4, 0.26 eV at +3, 0.14 eV at +2, 0.12 eV at +1, 0.24 eV at 0, 0.13 eV at −1 and 0.14 eV at −2.", "The following capture's numbers are only for information, and aren't settled, since one of its two states isn't counted as stable. At a charge of −2 the defect can capture a hole from the valence-band top, which frees 5.22 eV. The atoms then move, by 3.5 amu^½ Å in mass-weighted distance, and give 1.27 eV to phonons, so the emission peaks at 3.95 eV. Of that relaxation, 0.32 eV is the correction for the cell's size, mostly for the ions' polarisation beyond it. The motion and its forces are only those within the cell. By the forces that set off that motion, the phonons' mean energy is 65 meV, and so the Huang–Rhys factor is 20. That makes the band 0.68 eV wide at half its height in the cold, and 0.73 eV at 300 K. The two states' parabolas cross 3.1 eV up, which is the classical barrier to capture without light. Any error in DD-RSH-CAM's gap passes into these energies. This capture is at the level (−1/−2), 5.22 eV above the valence-band top and 2.78 eV below the conduction-band bottom. That isn't among the levels above, since the state at a charge of −1 misses being stable by 0.07 eV where it comes nearest. In that state, with one unpaired electron and 80% of the atoms' spin on one Pb and two O, it has 4 O at 2.04 to 2.10 Å, where Si had 4 O at 1.62 Å, and lies 0.5 Å off the site.", "The search can miss holes that are trapped on separate anions, and the hybrid was given a further start for them only where its notes say so, on one choice of atoms. So a state with several holes may lie lower than any here, by some tenths of an eV or more, which would move or add levels on the valence band's side.", "At a charge of +3, some of the holes are in a bond between the host's own O atoms. In DD-RSH-CAM the lowest such bond that we found in the perfect crystal, calculated likewise, has its own level (+2/0) 1.01 eV above the valence-band top."]}, "run_times": ["HSE06 single point, with a search for lower states, in our DFT code, 2 runs (96 atoms): 385 to 514 s each on 8 vCPUs (AMD EPYC).", "HSE06 relaxation, with a search for lower states, in our DFT code, 9 runs (96 atoms): 219 to 4,243 s each on 8 vCPUs (AMD EPYC, Intel Xeon).", "HSE06 band edges of the host in our DFT code (12 atoms): 14 s on 16 vCPUs (AMD EPYC).", "HSE06 relaxation of the host's own cell in our DFT code (12 atoms): 37 s on 8 vCPUs (Intel Xeon).", "HSE06 band edges of the host in our DFT code (12 atoms): 145 s on 8 vCPUs (Intel Xeon).", "DD-RSH-CAM single point, with a search for lower states, in our DFT code, 2 runs (96 atoms): 680 to 712 s each on 8 vCPUs (AMD EPYC).", "DD-RSH-CAM relaxation, with a search for lower states, in our DFT code, 9 runs (96 atoms): 500 to 7,951 s each on 8 vCPUs (AMD EPYC, Intel Xeon).", "DD-RSH-CAM band edges of the host in our DFT code (12 atoms): 18 s on 16 vCPUs (AMD EPYC).", "DD-RSH-CAM relaxation of the host's own cell in our DFT code (12 atoms): 68 s on 8 vCPUs (AMD EPYC).", "DD-RSH-CAM band edges of the host in our DFT code (12 atoms): 216 s on 8 vCPUs (Intel Xeon).", "HSE06 single point of a reference in our DFT code, 2 runs (1 to 2 atoms): 11 to 18 s each on 8 vCPUs (AMD EPYC).", "r²SCAN single point, with a search for lower states, in our DFT code, 6 runs (96 atoms): 43 to 151 s each on 8 vCPUs (AMD EPYC, Intel Xeon).", "r²SCAN single point of a reference in our DFT code, 2 runs (1 to 2 atoms): 3 to 4 s each on 8 vCPUs (AMD EPYC).", "G₀W₀ of the host in our DFT code (12 atoms): 8 s on 16 vCPUs (AMD EPYC).", "G₀W₀ of a doped supercell in our DFT code, 2 runs (96 atoms): 99 to 344 s each on 16 vCPUs (Intel Xeon)."]}